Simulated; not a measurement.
{"formula": "HgCdTe2", "space_group": "P3m1", "property": "spin–orbit splittings at the band edges", "method": {"name": "r²SCAN with spin–orbit coupling", "program": "dft", "known_error": "In our tests on 11 semiconductors with no atom heavier than tellurium, r²SCAN's split-off energies were typically 5% under the measured ones (in Carrier and Wei, arXiv:cond-mat/0403409), while its gaps are usually too narrow, and its spin splittings have had only one test against measurement (Sakano et al., arXiv:1205.3005)."}, "notes": ["The bands, and so the gap, were made self-consistent with spin–orbit coupling, with no atom moved.", "The remaining notes are on the crystal's structure and ground state.", "With spin–orbit coupling a gap in r²SCAN+rVV10 is usually too narrow, so it needn't be nearer the real one than the gap without."], "caution": "The crystal's structure or ground state is in some doubt; see the notes after the results.", "values": {"r²SCAN_gap_without_the_coupling_eV": 0.24, "r²SCAN_gap_with_the_coupling_eV": 0.0}, "structure": {"cell": {"a": 4.606, "c": 7.556}, "sites": [["Hg", "1a", 0, 0, 0], ["Cd", "1b", "1/3", "2/3", 0.4985], ["Te", "1a", 0, 0, 0.3747], ["Te", "1b", "1/3", "2/3", 0.8731]], "relaxed_in": "r²SCAN+rVV10", "starting_structure": "a calculated one from the Open Quantum Materials Database"}, "ground_state": {"method": "r²SCAN+rVV10", "program": "dft", "energy_above_hull_meV_per_atom": 9, "magnetic_order": "none"}, "notes_on_the_results": {"notes": ["With the coupling any gap is under 0.05 eV in this functional, so there are no band edges to tell of.", "HSE06 with the coupling keeps a gap, of 0.32 eV.", "The remaining notes are on the crystal's structure and ground state.", "In r²SCAN+rVV10, a gap as narrow as this crystal's is often half the real one, or less."]}, "run_times": {"this_property": ["r²SCAN single point, 2 runs (4 atoms): 4 s (75 k-points) and 8 s (320 k-points) on 4 vCPUs (AMD EPYC).", "r²SCAN single point with band energies, 3 runs (4 atoms, 196 k-points): from 7 s (bands at 7 k-points) to 11 s (bands at 117 k-points) on 4 vCPUs (AMD EPYC), summing to 25 s.", "r²SCAN+SOC single point with band energies (4 atoms, 144 k-points, with a search for the band edges over many further k-points): 11 s on 16 vCPUs (AMD EPYC).", "Together these used 5.4 vCPU-minutes."]}}